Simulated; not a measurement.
{"formula": "Ca2Rh2B", "space_group": "C2/c", "property": "orbital make-up of the electronic states", "method": {"name": "r²SCAN, with Löwdin's projections of the states", "program": "our DFT code", "known_error": "In our tests on 61 crystals, our DFT code and VASP agreed within 0.05 eV on a centre and 1 point on a share nine times in ten, but another choice of orbitals often changes a share by 10 to 60% of itself, and typically moves a centre by 0.1 eV, or by 0.3 for an early metal's d and 0.7 for a metal's p."}, "notes": ["Our DFT code projects the states on free atoms' orbitals, made orthogonal by Löwdin's method, and our own script averages over energy, so counts and shares are approximate.", "A shell's centre is the mean energy of the middle 80% of its filled states, over all its element's atoms, and its marks are the means around their 10% and 90% points. Its count includes its share of the bonds, so a formally empty shell has one too.", "Energies are from the Fermi level, and states are counted down to −12 eV, or −17 for B 2p. A shell may have gaps between its marks, so its centre is a mean and needn't be a level. Weight in a distant band can pull a mark far out, and the centre too.", "Densities of states are of both spins, and are converged to about 5%, except beside narrow peaks and in dips. Those at the Fermi level are averaged over about 0.1 eV, so beside a steep edge they take in its tail.", "The rest of the states lies in shells that aren't named, such as most elements' outer s, or in no orbital, as between the atoms. Most metals' empty p shells aren't projected on, so their neighbours' counts and shares take in part of that weight.", "The empty d shell of Ca is projected on for the shares, and not for the counts.", "The d shell of Ca is wide enough to take in part of the neighbours' states, so its weight at the Fermi level can be too high."], "values": {"filled_shells": {"Rh 4d": {"electrons_per_atom": 8.6, "centre_eV": -2.54, "lower_mark_eV": -4.5, "upper_mark_eV": -1.3}, "B 2p": {"electrons_per_atom": 2.4, "centre_eV": -3.89, "lower_mark_eV": -4.9, "upper_mark_eV": -1.1}}, "states_at_the_fermi_level_per_eV_per_atom": 0.3, "mean_states_per_eV_per_atom_in_ranges_from_the_fermi_level": {"−1.5 to 0 eV": 0.55, "−0.3 to 0 eV": 0.27, "0 to 0.3 eV": 0.35, "0 to 1.5 eV": 0.43}, "shares_at_the_fermi_level_percent": {"Rh 4d": 30, "Ca 3d": 25, "B 2p": 20, "the rest": 26}, "states_at_the_fermi_level_per_eV_per_atom_of_its_element": {"Ca 3d": 0.18, "Rh 4d": 0.22, "B 2p": 0.29}}, "structure": {"cell": {"a": 10.467, "b": 5.711, "c": 6.213, "beta": 100.98}, "sites": [["Ca", "8f", 0.1408, 0.1318, 0.1183], ["Rh", "8f", 0.1187, 0.3833, 0.5217], ["B", "4e", 0, 0.541, 0.25]], "relaxed_in": "r²SCAN", "starting_structure": "a calculated one from the Alexandria database"}, "ground_state": {"method": "r²SCAN", "program": "our DFT code", "energy_above_hull_meV_per_atom": 54, "magnetic_order": "none"}, "notes_on_the_results": {"notes": ["Within 1.5 eV of the Fermi level the density of states, per eV and atom and averaged over about 0.1 eV, is highest (1.20) at −1.30 eV. Within 1.5 eV of the Fermi level it is lowest (0.26) at −0.10 eV."]}, "run_times": {"this_property": ["Our DFT code, r²SCAN single point with density of states, 2 runs (10 atoms, 294 k-points, 1,859-point k-mesh for the density of states): 32 to 34 s each on 16 vCPUs (AMD EPYC).", "Of these, the runs added for the analysis of the shells (methods run: r²SCAN) used 9.1 vCPU-minutes.", "Of these, the runs added for the analysis of the Fermi level (methods run: r²SCAN) used 8.5 vCPU-minutes.", "A calculation may also rest on runs that weren't added for it."]}}